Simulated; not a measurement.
{"material": "amorphous Sb₃₅Ge₇S₅₀Se₈", "nominal_atomic_percent": {"Ge": 7.0, "S": 50.0, "Sb": 35.0, "Se": 8.0}, "how_its_cells_were_made": "A learned potential (a NEP) cooled 6 melts of about 100 atoms (starting temperature 1200 K) at 0.7 K/ps, under 0.3 GPa, and another, PET-MAD, annealed them. VASP, in r²SCAN+rVV10 without spin, then relaxed each glass's atoms and volume at 0 K. The melts were cooled under a load, which was chosen to bring six trial glasses near their measured densities. So fast a quench leaves more disorder than a real glass has, and the composition may really crystallise or unmix.", "cell": "Number 6 of 6. One cell's values scatter about the glass's.", "atoms_in_the_cell": {"Ge": 7, "S": 51, "Sb": 36, "Se": 8}, "structure": {"method": "A learned potential's quench, last relaxed in r²SCAN+rVV10 by our DFT code.", "cubic_cell_side_angstrom": 14.284, "positions_angstrom": {"Ge": [[2.07, 8.0, 12.66], [5.4, 6.79, 12.32], [1.41, 14.12, 10.39], [10.92, 7.54, 2.88], [1.7, 2.92, 2.31], [10.97, 2.32, 2.55], [13.66, 12.23, 6.08]], "S": [[1.02, 6.51, 11.44], [6.03, 12.71, 0.13], [6.62, 2.1, 10.06], [13.51, 12.09, 0.75], [10.96, 2.86, 4.71], [9.29, 9.86, 8.81], [9.98, 8.02, 11.85], [12.9, 6.62, 3.35], [9.2, 6.14, 3.2], [0.04, 2.72, 3.75], [7.62, 0.96, 4.8], [13.27, 11.49, 4.03], [5.71, 6.52, 2.41], [6.58, 12.29, 9.79], [3.63, 13.88, 10.89], [0.83, 12.07, 9.88], [10.17, 1.96, 12.73], [1.54, 12.23, 6.65], [12.14, 4.79, 11.84], [8.87, 2.76, 1.8], [2.76, 11.65, 0.98], [1.43, 4.99, 8.5], [1.31, 1.51, 0.62], [3.71, 2.55, 3.26], [0.63, 8.99, 14.06], [4.59, 6.58, 10.25], [2.54, 8.95, 8.41], [5.85, 1.68, 13.88], [5.3, 10.14, 3.08], [12.52, 3.08, 8.48], [3.1, 9.74, 11.75], [11.6, 0.21, 2.46], [11.18, 8.2, 0.77], [2.47, 5.27, 5.04], [9.79, 13.36, 9.7], [8.12, 12.08, 6.4], [8.99, 3.02, 7.44], [3.19, 3.3, 12.25], [12.1, 3.64, 1.15], [6.57, 8.63, 12.5], [6.3, 5.86, 5.91], [6.52, 4.93, 12.8], [12.11, 10.99, 11.01], [10.52, 12.81, 13.63], [8.44, 12.35, 2.83], [8.37, 10.28, 0.28], [3.66, 6.78, 13.73], [1.28, 1.27, 8.64], [12.38, 11.16, 7.5], [5.81, 9.52, 6.93], [0.55, 8.64, 5.81]], "Sb": [[7.55, 8.1, 3.07], [10.75, 4.01, 9.95], [0.98, 11.4, 13.47], [12.72, 12.72, 9.4], [4.08, 0.14, 2.97], [3.88, 8.11, 2.68], [7.78, 13.76, 8.22], [4.55, 9.01, 9.78], [8.64, 0.05, 13.1], [4.69, 3.86, 14.14], [12.41, 14.24, 0.08], [4.29, 1.85, 9.2], [9.64, 11.17, 10.88], [10.0, 3.95, 14.18], [0.63, 9.73, 3.62], [4.0, 14.14, 0.05], [7.0, 4.01, 8.53], [2.81, 11.37, 4.75], [0.26, 3.23, 9.84], [4.7, 10.06, 0.68], [8.53, 7.8, 9.86], [10.33, 10.83, 1.68], [12.88, 7.19, 11.68], [8.54, 3.24, 4.99], [0.47, 4.46, 6.29], [7.5, 7.99, 6.03], [10.55, 6.37, 8.34], [0.99, 3.43, 13.36], [9.37, 13.5, 4.86], [3.97, 5.86, 6.9], [3.54, 8.78, 6.15], [13.04, 6.92, 5.78], [7.37, 0.14, 1.43], [8.65, 7.92, 13.98], [4.28, 12.35, 9.0], [1.1, 1.02, 5.28]], "Se": [[1.56, 4.98, 1.23], [10.22, 9.49, 4.05], [13.03, 0.22, 6.01], [12.71, 7.5, 9.12], [1.55, 13.71, 3.22], [5.07, 3.22, 6.95], [4.64, 14.28, 7.34], [0.01, 0.71, 11.99]]}}, "density": {"method": "The volume that VASP's r²SCAN+rVV10 gave after the learned potential's quench.", "known_error": "It was about 4% under the measured density in 32 chalcogenide glasses and films.", "g_per_cm3": 4.08}, "thermal_conductivity": {"method": "Calculated by the harmonic theory of Allen and Feldman, in r²SCAN+rVV10 without spin, by our plane-wave PAW DFT code. That relaxed the cell's atoms again at its volume, to 0.003 eV/Å, and found its force constants by perturbation theory, at 300 eV and Γ. They were interpolated to 4×4×4 wavevectors, with the long-ranged forces of the Born charges. A mode's diffusivity sums its couplings to the others by the heat flux, and we gave that sum's delta function a Gaussian's standard deviation of 0.45 meV, which is four spacings of the lower half of the modes. The modes have Bose–Einstein statistics, and the structure is frozen at every temperature. Anharmonicity, the long free paths of sound waves, any electrons' heat and a film's interfaces are left out.", "known_error": "It usually reads low, and it failed its check on changes. For about 35 chalcogenide glasses and films at room temperature, it gave a median of about 0.75 of the measured value, and 0.6 to 1.15 for eight in ten. Most bulk selenides read about 0.7, as did Ge₂Sb₂Te₅, the best-measured film, while one laboratory's films and two Te-rich glasses mostly read high. It followed the changes among bulk Ge–Ga–Se glasses, but among like tellurides it did worse than assuming none. Other temperatures are unchecked, and many such glasses soften or crystallise below 600 K.", "at_300_k_w_per_m_k": 0.173, "along_x_y_and_z_at_300_k_w_per_m_k": [0.185, 0.167, 0.166], "by_temperature_w_per_m_k": {"100 K": 0.143, "150 K": 0.158, "200 K": 0.166, "250 K": 0.17, "300 K": 0.173, "400 K": 0.175, "500 K": 0.177, "600 K": 0.177}}, "dielectric_response": {"method": "Perturbation theory in r²SCAN+rVV10 by our DFT code, on one shifted k-point, with the ions' part from the harmonic modes at Γ. One soft mode can dominate that part in a cell.", "known_error": "These weren't checked against measurements, and defect levels in a quenched cell's gap can inflate them. In 99 chalcogenide cells the electronic constant was a median 6% above that of a method in VASP, and the static one 9%.", "electronic_dielectric_constant": 7.89, "static_dielectric_constant": 20.4, "mean_born_charges_e": {"Ge": 2.8, "S": -1.95, "Sb": 2.62, "Se": -1.86}}, "run_times": ["r²SCAN+rVV10 relaxation, perturbation theory with a field and Allen–Feldman sums in our DFT code (102 atoms): 750 s on 16 vCPUs (AMD EPYC)."]}